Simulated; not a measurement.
{"formula": "BaMgIn", "space_group": "C2/m", "property": "electric field gradients and quadrupole couplings", "method": {"name": "r²SCAN", "program": "dft", "known_error": "In our tests on 74 crystals, 83 quadrupole couplings of various elements lay typically 10% from the measured ones, and within 25% four times in five, though small ones can be far off."}, "notes": ["The gradients are for atoms at rest. Vzz is the tensor's principal value of largest size. A coupling is the size of eQVzz/h, for the isotope's tabulated quadrupole moment Q (Stone, IAEA, INDC(NDS)-0833, 2021).", "Spin–orbit coupling is left out, which can move the gradients at and beside In. In our tests it moved some heavy elements' by next to nothing, and Bi's in Bi₂Se₃ by over half."], "caution": "Some of these results are doubtful; see the notes after them.", "structure": {"cell": {"a": 12.302, "b": 5.306, "c": 8.702, "beta": 134.36}, "sites": [["Ba", "4i", 0.0503, 0, 0.3018], ["Mg", "4i", 0.3277, 0, 0.2473], ["In", "4i", 0.3408, 0, 0.8955]], "relaxed_in": "r²SCAN", "starting_structure": "a calculated one from the Alexandria database"}, "values": {"sites": {"Ba": {"Vzz_1e21_V_per_m2": 6.32, "asymmetry": 0.33, "isotope": "137Ba", "quadrupole_coupling_size_MHz": 36.1, "highest_NQR_line_MHz": 18.4}, "Mg": {"Vzz_1e21_V_per_m2": -0.4, "asymmetry": 0.93, "isotope": "25Mg", "quadrupole_coupling_size_MHz": 1.9, "highest_NQR_line_MHz": 0.509}, "In": {"Vzz_1e21_V_per_m2": 4.13, "asymmetry": 0.39, "Vzz_axis": "towards a neighbouring Mg", "isotope": "115In", "quadrupole_coupling_size_MHz": 77.1, "highest_NQR_line_MHz": 12.7}}}, "ground_state": {"method": "r²SCAN", "program": "dft", "energy_above_hull_meV_per_atom": 43, "magnetic_order": "none"}, "notes_on_the_results": {"notes": ["By Löwdin's projections, In's p orbital along the axis of Vzz holds 0.89 electrons, and the two across it 0.92 each on average. These counts move charge from anions to cations, so they compare only between sites with like neighbours, and to about 0.03 electron. In our tests an imbalance of under 0.2 electron followed the gradient poorly.", "At Ba and Mg, a coarser mesh of k-points may change the gradient by up to a quarter, or by 0.04 × 10²¹ V/m² where it is small.", "Where the asymmetry is near 1, Vzz's sign and axis say little.", "The remaining notes are on the crystal's structure and ground state.", "The crystal lies 43 meV per atom above another structure of this formula, one from Alexandria in space group P4/nmm."]}, "run_times": {"this_property": ["r²SCAN single point with electric field gradients, 2 runs (6 atoms): 11 s (900 k-points) and 12 s (2,048 k-points) on 16 vCPUs.", "r²SCAN single point (6 atoms, 480 k-points): 28 s on 4 vCPUs (Intel Xeon).", "Together these used 8.0 vCPU-minutes."]}}